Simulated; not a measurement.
{"material": "amorphous SiO₂/largely crystalline HfO₂ with an oxide layer of 50% W and 50% Yb, at 10.9×10¹⁴ cations/cm²", "family": "thinner and thicker dipole layers between amorphous silica and largely crystalline hafnia", "design": {"dopant": "Yb", "codopant": "W", "share": 50, "cations": 12}, "added_cations_1e14_per_cm2": {"W": 5.44, "Yb": 5.44}, "method": "Learned potentials made this structure. NEP89 quenched the two films, and PET-MAD relaxed them, and then, with every mass set to 25 u, melted the middle of the stack at 5000 K, held it at 3200 K for 4.5 ps, cooled it to 1400 K in 9 ps and then to 100 K, and relaxed it. r²SCAN in VASP at 420 eV (PAW, Γ point, dipole correction) then relaxed it for up to 12 steps, towards 0.12 eV/Å. Atoms tagged 0 stayed where the potentials put them, and those tagged 2 moved as one body. A threshold shift is the vacuum step of a blank, which is the same stack with a layer of HfO₂, less this stack's. The learned potential is poor for open 4f shells, so it melted Lu in place of Yb, and only the DFT relaxation tells the two apart. There Yb is trivalent, with its 4f electrons held in the core, so their levels are left out of the gap. Our DFT code has no PAW file of Eu, Gd or Yb with 4f in the core, so VASP calculated these cells. The undoped ones are our DFT code's. The blank's layer has as many cations as this one. What HSE06 adds to the blank is taken from a blank with eight. No cell was tested for whether bonds still join the silica to the hafnia.", "check_against_measurements": "At this dose the method failed its check. With La, Al and Y, mean shifts from the blank were 0.37 V off, where predicting no shift gives 0.29, though the three came out in the measured order. From the stack with no layer, which wasn't the check's zero, they were 0.20 V off. The measured values were interpolated or scaled from other doses, and the other elements and quantities are unchecked at this one. No measured shift was compared for W. No measured shift was compared for Yb.", "limits": "There is no silicon channel, gate metal or fixed charge, and the layer was put at the interface by hand. The potentials have no explicit long-range electrostatics. PET-MAD's energies favour large dipoles more than r²SCAN's do, so it probably exaggerates differences between layers. The slab's free faces can set its gap. The melt's height is fixed by an assumed volume for each oxide, which the added thickness mostly repeats.", "note": "This is one small glass. Its step scatters from glass to glass by 0.6 to 1.2 V, depending on the layer, so only the mean of many is a prediction. A state's shares are of its weight inside VASP's PAW spheres, and another division would give other shares.", "zero_of_the_shifts": "The blank only adds HfO₂ to HfO₂, which should shift nothing, yet its vacuum step lies 0.41 ± 0.05 V from that of the stack with no layer, for an unknown cause. So the zero of these shifts is unsure by about that much, and those from the blank were mostly more negative than the measured ones. This layer's mean shift is negative from the blank and positive from the stack with no layer, so the calculation doesn't show which way it moves a threshold.", "threshold_shift_of_all_cells_V": {"mean": -0.281, "standard_error": 0.092, "cells": 128, "mean_from_the_stack_with_no_layer": 0.129}, "r2SCAN": {"vacuum_step_hafnia_less_silica_eV": -3.188, "slab_gap_eV": 0.641, "highest_filled_state_shares": {"O": 0.93, "Si": 0.0, "Hf": 0.0, "W": 0.0, "Yb": 0.07}, "lowest_empty_state_shares": {"O": 0.22, "Si": 0.0, "Hf": 0.08, "W": 0.68, "Yb": 0.02}, "threshold_shift_V": 1.849, "largest_force_left_eV_per_angstrom": 0.094, "dopants": {"W": {"effective_coordination_number": 4.12, "oxygen_bond_angstrom": 1.817, "share_of_its_oxygens_on_Si": 0.08, "share_of_its_oxygens_on_Hf": 0.4}, "Yb": {"effective_coordination_number": 5.29, "oxygen_bond_angstrom": 2.212, "share_of_its_oxygens_on_Si": 0.3, "share_of_its_oxygens_on_Hf": 0.4}}, "Si_O_Si_bridges": 39, "oxygens_on_one_Si": 18, "O_O_bonds": 0}, "structure_from_the_learned_potentials": {"cell_angstrom": [10.5, 10.5, 32.0], "elements": "O O O O O O O O O O Si O O Si O Si O Si Si Si O O Si O Si Si O O O O O O O O O Si Si Si Si O O O O Si Si Si Si O O O O O O Si O Si Si Si O Si Si O O O Si O O O O O O O Hf O O Hf O O O Hf Hf O Hf O Hf Hf Hf Hf O Hf O O Hf O O O Hf Hf Hf O O O O O O O O O O O O Hf Hf O Hf Hf O O O Hf O O Hf O O O O O Hf O O O O O O Hf O O Hf O O O O Hf W O O O Yb O O O O O O O O O W O O Yb W W O O W O O O O O O W Yb Yb O Yb O O O O Yb", "tags": "000000101001100110010111001110000001011111110011010100101011101010111111111211222211112211212122112222211112221211221211111121212122122122112222111111111111111111111111111111111111111", "positions_angstrom": [[5.554, 1.892, 6.409], [6.562, 4.452, 5.9], [10.26, 9.547, 7.846], [0.335, 1.472, 8.965], [4.855, 10.169, 7.773], [3.696, 0.195, 5.432], [3.138, 3.515, 11.602], [0.95, 10.071, 5.519], [5.209, 4.558, 12.819], [6.982, 8.707, 7.874], [5.445, 3.518, 6.703], [3.015, 5.93, 13.037], [3.918, 0.671, 11.868], [2.313, 3.588, 6.336], [0.058, 5.784, 8.111], [3.547, 7.234, 9.897], [0.348, 5.872, 13.223], [0.138, 5.9, 6.497], [1.889, 1.726, 8.568], [2.951, 6.311, 14.623], [4.656, 7.613, 8.678], [1.989, 7.077, 9.393], [3.855, 4.961, 12.011], [9.84, 3.422, 12.258], [2.177, 0.62, 5.892], [10.296, 10.442, 9.174], [5.44, 2.411, 10.922], [1.149, 2.783, 14.028], [0.726, 1.08, 12.078], [8.821, 9.131, 5.815], [3.919, 3.954, 6.245], [5.776, 3.847, 8.293], [0.394, 7.495, 6.147], [2.238, 0.575, 7.501], [6.264, 9.827, 5.633], [4.667, 9.659, 11.39], [7.304, 8.705, 6.26], [0.892, 9.996, 11.79], [0.475, 6.452, 9.517], [6.318, 4.516, 19.168], [8.905, 10.074, 9.952], [7.946, 3.66, 9.769], [3.628, 8.491, 10.966], [10.059, 5.05, 12.093], [7.601, 5.665, 6.343], [6.919, 4.729, 9.097], [9.049, 8.675, 10.797], [5.387, 9.574, 12.835], [7.612, 5.646, 7.965], [6.33, 5.412, 10.413], [9.173, 5.46, 5.896], [9.897, 7.61, 9.93], [2.057, 3.175, 7.884], [10.387, 9.056, 6.303], [6.456, 6.876, 13.495], [5.102, 0.3, 6.289], [3.884, 2.197, 10.971], [5.566, 8.991, 8.639], [0.297, 5.326, 10.676], [7.863, 6.972, 12.794], [0.07, 2.196, 13.035], [7.103, 7.134, 5.806], [3.839, 5.848, 10.647], [1.957, 2.213, 5.47], [5.289, 3.555, 18.374], [1.336, 4.87, 5.986], [5.694, 9.667, 10.13], [2.829, 4.863, 15.379], [2.961, 1.666, 9.761], [8.467, 5.517, 12.235], [1.007, 9.873, 10.179], [6.597, 1.897, 13.593], [2.165, 2.112, 18.722], [0.857, 0.435, 18.888], [8.53, 7.203, 22.871], [1.316, 7.02, 25.035], [2.529, 8.819, 20.0], [8.482, 1.42, 22.913], [8.315, 5.654, 26.511], [10.066, 4.355, 26.14], [4.818, 1.771, 25.038], [4.818, 5.652, 26.507], [10.074, 2.656, 22.222], [6.763, 5.531, 21.648], [0.383, 7.875, 13.789], [7.93, 4.227, 20.325], [6.564, 9.604, 26.137], [6.568, 4.358, 26.138], [8.559, 3.719, 18.177], [5.938, 4.151, 22.779], [6.564, 8.131, 24.745], [2.489, 2.056, 20.844], [1.315, 1.769, 25.04], [8.501, 9.32, 18.298], [1.314, 8.46, 26.56], [8.314, 0.402, 26.515], [2.764, 7.706, 21.854], [10.118, 5.876, 22.295], [10.064, 9.606, 26.138], [3.067, 2.881, 24.754], [10.066, 2.881, 24.752], [8.313, 8.461, 26.557], [4.819, 3.211, 26.565], [4.88, 1.737, 22.976], [2.243, 9.572, 22.324], [4.726, 7.492, 22.549], [5.98, 2.012, 18.468], [4.812, 0.402, 26.51], [10.066, 8.131, 24.748], [3.066, 8.132, 24.748], [1.33, 6.868, 22.976], [8.315, 7.019, 25.033], [2.653, 4.207, 20.876], [0.144, 8.07, 21.161], [4.815, 7.02, 25.034], [3.067, 4.355, 26.14], [8.854, 4.236, 22.487], [1.316, 5.65, 26.508], [6.781, 7.603, 19.928], [6.658, 7.556, 21.916], [9.956, 10.389, 20.786], [2.299, 6.189, 20.471], [1.158, 3.83, 15.672], [0.412, 8.126, 18.489], [8.317, 3.212, 26.565], [1.211, 1.631, 22.986], [10.063, 5.602, 24.553], [7.142, 0.617, 20.175], [8.316, 1.769, 25.04], [4.159, 4.417, 22.166], [1.315, 3.209, 26.568], [3.058, 0.353, 24.554], [5.058, 3.812, 16.841], [3.066, 5.604, 24.554], [10.061, 0.353, 24.555], [3.018, 0.859, 22.365], [4.815, 8.46, 26.561], [6.563, 0.354, 24.554], [6.637, 0.857, 22.149], [6.529, 7.809, 16.723], [1.313, 0.401, 26.512], [6.567, 5.604, 24.55], [6.568, 2.882, 24.751], [3.064, 9.607, 26.138], [5.35, 0.447, 19.262], [9.505, 3.611, 15.547], [1.64, 2.446, 16.877], [0.134, 5.353, 16.892], [9.528, 9.449, 22.637], [1.736, 9.137, 12.834], [4.797, 0.145, 21.038], [8.542, 6.507, 17.922], [9.391, 1.355, 13.858], [3.698, 0.739, 18.605], [0.92, 4.241, 22.035], [5.815, 9.495, 18.44], [8.914, 7.533, 13.886], [5.022, 0.034, 15.172], [0.802, 9.235, 19.794], [9.955, 9.174, 12.098], [4.022, 2.368, 14.176], [0.559, 5.932, 18.962], [9.091, 0.19, 15.245], [7.431, 7.927, 18.222], [9.304, 2.631, 20.388], [6.711, 2.896, 21.486], [8.796, 4.732, 16.737], [9.07, 0.998, 16.823], [1.336, 3.93, 19.234], [1.786, 7.309, 15.053], [4.42, 6.774, 15.122], [7.386, 9.432, 22.245], [3.864, 3.477, 19.193], [5.056, 1.05, 13.715], [9.011, 0.943, 19.071], [6.948, 3.731, 11.604], [9.474, 5.633, 20.356], [5.78, 8.429, 14.73], [10.377, 9.477, 15.166], [7.606, 9.832, 14.994], [7.318, 5.124, 15.831], [7.783, 7.986, 11.481], [5.271, 4.724, 15.009]]}, "structure_after_r2SCAN": {"cell_angstrom": [10.5, 10.5, 32.0], "elements": "O O O O O O O O O O Si O O Si O Si O Si Si Si O O Si O Si Si O O O O O O O O O Si Si Si Si O O O O Si Si Si Si O O O O O O Si O Si Si Si O Si Si O O O Si O O O O O O O Hf O O Hf O O O Hf Hf O Hf O Hf Hf Hf Hf O Hf O O Hf O O O Hf Hf Hf O O O O O O O O O O O O Hf Hf O Hf Hf O O O Hf O O Hf O O O O O Hf O O O O O O Hf O O Hf O O O O Hf W O O O Yb O O O O O O O O O W O O Yb W W O O W O O O O O O W Yb Yb O Yb O O O O Yb", "tags": "000000101001100110010111001110000001011111110011010100101011101010111111111211222211112211212122112222211112221211221211111121212122122122112222111111111111111111111111111111111111111", "positions_angstrom": [[5.554, 1.892, 6.409], [6.562, 4.452, 5.9], [10.26, 9.547, 7.846], [0.335, 1.472, 8.965], [4.855, 10.169, 7.773], [3.696, 0.195, 5.432], [3.259, 3.504, 11.651], [0.95, 10.071, 5.519], [5.341, 4.523, 12.867], [6.982, 8.707, 7.874], [5.445, 3.518, 6.703], [3.2, 5.928, 13.117], [4.069, 0.664, 11.837], [2.313, 3.588, 6.336], [0.058, 5.784, 8.111], [3.564, 7.215, 9.895], [0.504, 5.839, 13.105], [0.138, 5.9, 6.497], [1.889, 1.726, 8.568], [3.111, 6.281, 14.703], [4.656, 7.613, 8.678], [2.009, 7.045, 9.406], [3.985, 4.949, 12.045], [9.942, 3.36, 12.223], [2.177, 0.62, 5.892], [10.296, 10.442, 9.174], [5.486, 2.443, 10.754], [1.348, 2.757, 13.868], [0.848, 1.012, 12.009], [8.821, 9.131, 5.815], [3.919, 3.954, 6.245], [5.776, 3.847, 8.293], [0.394, 7.495, 6.147], [2.238, 0.575, 7.501], [6.264, 9.827, 5.633], [4.714, 9.61, 11.389], [7.304, 8.705, 6.26], [0.985, 9.922, 11.74], [0.5, 6.418, 9.51], [6.604, 4.209, 19.179], [8.936, 10.036, 10.008], [7.976, 3.648, 9.724], [3.637, 8.499, 10.939], [10.155, 4.985, 12.038], [7.601, 5.665, 6.343], [6.919, 4.729, 9.097], [9.092, 8.635, 10.853], [5.365, 9.448, 12.874], [7.612, 5.646, 7.965], [6.363, 5.376, 10.45], [9.173, 5.46, 5.896], [9.917, 7.544, 10.0], [2.057, 3.175, 7.884], [10.387, 9.056, 6.303], [6.662, 6.751, 13.71], [5.102, 0.3, 6.289], [3.949, 2.204, 10.921], [5.566, 8.991, 8.639], [0.344, 5.233, 10.608], [8.025, 6.894, 12.888], [0.215, 2.14, 12.95], [7.103, 7.134, 5.806], [3.874, 5.861, 10.701], [1.957, 2.213, 5.47], [5.602, 3.389, 18.207], [1.336, 4.87, 5.986], [5.758, 9.62, 10.149], [3.097, 4.818, 15.43], [2.934, 1.661, 9.796], [8.569, 5.449, 12.266], [1.034, 9.819, 10.129], [6.583, 1.805, 13.466], [2.471, 1.813, 18.57], [1.187, 0.151, 18.792], [8.858, 6.887, 22.748], [1.644, 6.658, 24.895], [2.912, 8.491, 19.868], [8.805, 1.07, 22.787], [8.643, 5.292, 26.37], [10.394, 3.993, 25.999], [5.146, 1.409, 24.898], [5.146, 5.29, 26.367], [10.4, 2.309, 22.103], [7.116, 5.222, 21.572], [0.567, 7.781, 13.74], [8.27, 3.916, 20.224], [6.892, 9.242, 25.997], [6.896, 3.996, 25.998], [8.865, 3.518, 18.148], [6.256, 3.842, 22.646], [6.892, 7.769, 24.605], [2.844, 1.766, 20.715], [1.643, 1.407, 24.899], [8.841, 9.038, 18.208], [1.642, 8.098, 26.42], [8.642, 0.04, 26.374], [3.08, 7.37, 21.722], [10.457, 5.506, 22.197], [10.392, 9.244, 25.998], [3.394, 2.519, 24.613], [10.394, 2.519, 24.611], [8.64, 8.099, 26.417], [5.147, 2.849, 26.424], [5.21, 1.391, 22.855], [2.636, 9.254, 22.171], [5.047, 7.15, 22.432], [6.208, 1.795, 18.203], [5.14, 0.04, 26.37], [10.394, 7.769, 24.608], [3.394, 7.77, 24.608], [1.657, 6.537, 22.863], [8.643, 6.657, 24.892], [2.966, 3.885, 20.717], [0.529, 7.777, 21.057], [5.143, 6.658, 24.893], [3.395, 3.993, 26.0], [9.201, 3.89, 22.395], [1.644, 5.288, 26.368], [7.059, 7.318, 19.816], [6.976, 7.236, 21.789], [10.302, 10.087, 20.704], [2.6, 5.868, 20.371], [1.583, 3.578, 15.586], [0.764, 7.832, 18.382], [8.644, 2.85, 26.424], [1.552, 1.287, 22.856], [10.391, 5.24, 24.412], [7.448, 0.399, 19.994], [8.644, 1.407, 24.899], [4.497, 4.083, 21.982], [1.643, 2.847, 26.427], [3.386, -0.009, 24.413], [5.524, 3.924, 16.725], [3.394, 5.242, 24.413], [10.389, -0.009, 24.414], [3.362, 0.552, 22.21], [5.143, 8.098, 26.421], [6.891, -0.008, 24.413], [6.951, 0.55, 21.953], [6.86, 7.456, 16.614], [1.64, 0.039, 26.372], [6.895, 5.242, 24.41], [6.896, 2.52, 24.61], [3.392, 9.245, 25.998], [5.664, 0.22, 19.043], [9.936, 3.238, 15.596], [2.078, 2.132, 16.72], [0.532, 5.096, 16.806], [9.824, 9.123, 22.504], [1.858, 9.083, 12.789], [5.132, -0.086, 20.853], [8.939, 6.245, 17.88], [9.564, 1.294, 13.815], [3.969, 0.421, 18.462], [1.249, 3.896, 21.917], [6.173, 9.262, 18.218], [9.117, 7.45, 13.938], [5.171, -0.036, 15.237], [1.176, 8.939, 19.69], [10.056, 9.123, 12.123], [3.95, 2.177, 14.209], [0.873, 5.65, 18.875], [9.3, 0.105, 15.197], [7.77, 7.632, 18.118], [9.634, 2.317, 20.291], [7.07, 2.587, 21.412], [9.215, 4.47, 16.657], [9.333, 0.862, 16.814], [1.624, 3.617, 19.125], [1.866, 7.199, 15.092], [4.53, 6.89, 15.207], [7.698, 9.123, 22.066], [4.144, 3.221, 18.977], [5.064, 0.944, 13.724], [9.359, 0.626, 18.978], [7.027, 3.643, 11.538], [9.803, 5.329, 20.292], [5.923, 8.467, 14.799], [10.599, 9.411, 15.119], [7.79, 9.741, 14.997], [7.861, 4.987, 15.637], [7.856, 7.951, 11.624], [5.734, 5.041, 14.933]]}, "run_times": ["melt and quench of 2 cells with the learned potential PET-MAD, 64 runs (183 atoms): 2,363 to 5,221 s each on 4 vCPUs (AMD EPYC, Intel Xeon).", "r²SCAN relaxation in VASP, 128 runs (183 atoms): 1,918 to 6,652 s each on 16 vCPUs (AMD EPYC, Intel Xeon).", "HSE06 single point in VASP, 4 runs (183 atoms): 1,917 to 3,871 s each on 16 vCPUs (AMD EPYC)."]}